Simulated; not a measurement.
{"formula": "CuGeO3", "space_group": "C2/m", "property": "band gap", "method": {"name": "HSE06, without phonons or spin–orbit coupling", "program": "dft", "known_error": "In our tests on nine magnetic oxides of copper, HSE06's gap was always wider than the measured one, by 1.4 eV on average."}, "notes": ["Whether the gap is direct is judged in the zone of the magnetic cell, which is twice as large as the crystal's primitive cell and folds its bands.", "Excitations within a partly filled d shell can absorb light far below this gap.", "The remaining notes are on the crystal's structure and ground state.", "r²SCAN+rVV10 can choose the wrong magnetic order, or give one to a crystal that really has none."], "caution": "The crystal's structure or ground state is in some doubt; see the notes after the results.", "structure": {"cell": {"a": 11.314, "b": 2.972, "c": 6.796, "beta": 101.64}, "sites": [["Cu", "4i", 0.1202, 0, 0.4231], ["Ge", "4i", 0.3878, 0, 0.173], ["O", "4i", 0.1487, 0, 0.9632], ["O", "4i", 0.3199, 0, 0.3864], ["O", "4i", 0.4543, 0, 0.7399]], "relaxed_in": "r²SCAN+rVV10", "starting_structure": "a calculated one from the Alexandria database"}, "values": {"band_gap_eV": 3.94, "gap_type": "indirect", "least_direct_gap_eV": 4.1, "sizes_of_the_largest_moments_within_atomic_spheres_μB": {"Cu": 0.76}}, "measured": ["Measured on CuGeO3 (orthorhombic chain germanate, Pmma): band gap 3.5 eV (optical absorption).", "Measured on Cu6Ge6O18 (dehydrated dioptase type, R-3): band gap 3.47 eV (powder, 300 K, UV-VIS reflectance).", "Measured on CuGeO3 (Pmma): optical gap 3.5 eV (roughly, at an unstated temperature, from the absorption edge)."], "ground_state": {"method": "r²SCAN+rVV10", "program": "dft", "energy_above_hull_meV_per_atom": 93, "band_gap_eV": 1.54, "magnetic_order": "antiferromagnetic"}, "notes_on_the_results": {"notes": ["The remaining notes are on the crystal's structure and ground state.", "Another structure of this formula, a measured one (COD 1539510) in space group Pmma, lies 32 meV per atom below the crystal."]}, "run_times": {"this_property": ["HSE06 single point with band energies (20 atoms, 36 k-points, bands at 11 k-points, spin-polarised): 51 s on 16 vCPUs (AMD EPYC)."]}}